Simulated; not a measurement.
{"formula": "Ca2Al2Sn2O9", "space_group": "Pbcn", "property": "point defect", "of": {"defect": "Si on Al's site"}, "method": {"name": "HSE06 supercell at one k-point, with the atoms held where r²SCAN left them after a search in PBEsol, and corrected for its size", "program": "VASP 6.6.1, with our DFT code for the band gap and the permittivities, and pydefect 0.10.1 for the correction"}, "notes": ["Charges from +1 to −1 were calculated, in a supercell of 120 atoms whose images lie 10.5 Å apart. There, at one mean-value k-point, away from Γ, VASP relaxed eleven defect structures with PBEsol, and then, with r²SCAN, the best at each charge that the defect held. A relaxation stops, often at its first step in the second functional, once it is predicted to gain under 4 meV more in the first or 8 meV in the second, and that gain is counted. One that runs out of steps may have up to 50 meV left. The size correction (after Kumagai and Oba) uses a static permittivity of 9.0 to 9.9 by axis.", "VASP then ran HSE06 on three of the defect's structures and on the perfect cell, with the atoms held. Those are the states that were stable in r²SCAN or might become so, and the hybrid hasn't tested any other charge. The valence-band top is the perfect cell's highest level, moved by r²SCAN's step from its k-point to the true top, and the gap of 4.8 eV is HSE06's by our DFT code. These values leave out spin–orbit coupling, which hardly changes the ground state's gap.", "Only the nearest neighbours are listed, so longer bonds may be left out.", "The remaining notes are on the crystal's structure and ground state.", "The gap in r²SCAN is typically 20 to 30% too narrow, by our tests."], "caution": "Some of these results are doubtful; see the notes after them.", "values": {"host_band_gap_eV": 4.84, "stable_charges": [1, 0], "further_charges_may_be_stable": true, "transition_levels": [{"charges": "+1/0", "above_valence_band_eV": null, "below_conduction_band_eV": null}]}, "structure": {"cell": {"a": 8.995, "b": 5.5, "c": 14.914}, "sites": [["Ca", "8d", 0.0669, 0.1376, 0.1459], ["Al", "8d", 0.1568, 0.3093, 0.5286], ["Sn", "8d", 0.1554, 0.3661, 0.834], ["O", "4c", 0, 0.4732, 0.25], ["O", "8d", 0.0146, 0.2279, 0.9259], ["O", "8d", 0.1618, 0.3089, 0.4095], ["O", "8d", 0.1674, 0.0353, 0.7723], ["O", "8d", 0.2271, 0.4199, 0.0717]], "relaxed_in": "r²SCAN", "starting_structure": "a measured one from the Crystallography Open Database"}, "ground_state": {"method": "r²SCAN", "program": "our DFT code", "energy_above_hull_meV_per_atom": 0, "magnetic_order": "none"}, "notes_on_the_results": {"notes": ["As the Fermi level rises through the gap, the defect's charge goes from +1 to 0. (+1/0) isn't settled: at a charge of 0, the study in r²SCAN, with self-interaction taken out, traps its electron, and the hybrid binds it less than that study does, and by under 0.6 eV if at all, on a structure from that study. It isn't known whether the defect can turn negative.", "Counting from the valence-band top, the study from r²SCAN's energies, in the same gap, has (+1/0) at 4.48 eV. That study's energy at a charge of 0 isn't plain r²SCAN's, whose self-interaction tends to spread a carrier. The trapped electron's energy is taken from its orbital, as calculated in the same structure without that carrier. Not all of that study's levels are settled.", "At a charge of +1, it has 4 O at 1.64 Å, where Al had 4 O at 1.74 to 1.78 Å.", "With self-interaction taken out, the study in r²SCAN traps an electron 0.36 eV from the conduction-band bottom, at a charge of 0. Methods can differ by half an eV or more on such a carrier, even on one structure.", "At a charge of −1 the extra electrons spread widely from each of the search's usual starting structures that settled in PBEsol, whose conduction band lies too low. So four distorted starting structures were relaxed again at a k-point where that band lies 0.77 eV higher. The lowest structure that kept those electrons localised was relaxed in r²SCAN at the usual k-point, and kept them there too.", "These further numbers aren't settled. A state at a charge of 0 isn't counted, since a carrier is bound less than in r²SCAN with its self-interaction taken out. If it is counted, then by HSE06's own states, at +1, 0 and −1, (+1/0) lies 0.27 eV inside the conduction band.", "No starting structure put a second electron into the first one's distortion, so a state with two may lie lower than any here, which would deepen its level or add one.", "HSE06 often makes so wide a gap too narrow, by a few tenths of an eV or, in the widest, by over 2 eV, so levels may lie further from one edge or both than is given, and one just inside the true gap may be missed."], "on_the_method": {"known_error": "Twenty donors' levels were 0.13 eV from measured ones on average, but the eight deeper than 0.1 eV were 0.3 off and the worst 1.2."}}, "run_times": {"this_property": ["Our DFT code, HSE06 single point with band energies (60 atoms, 8 k-points, bands at 1 k-point): 2.9 min on 32 vCPUs (Intel Xeon).", "Our DFT code, r²SCAN single point with band energies (60 atoms, 30 k-points, bands at 4 k-points): 17 s on 16 vCPUs (Intel Xeon).", "Our DFT code, r²SCAN DFPT Γ-point phonons, permittivity and Born charges with their ground state (60 atoms, 12 k-points, further k-points of its own for the field's response): 10 s on one H100 GPU.", "pydefect, finite-size charge corrections, 20 runs: 2 to 4 s each on 4 vCPUs (AMD EPYC), summing to 48 s.", "Its runs, timed or not, include those on the perfect crystal, and the semilocal search for the defect's structures."]}}